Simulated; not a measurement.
{"material": "amorphous SiO₂/largely crystalline HfO₂ with an oxide layer of 50% Nb and 50% P", "family": "dipole layers between amorphous silica and largely crystalline hafnia", "design": {"dopant": "P", "codopant": "Nb", "share": 50}, "added_cations_1e14_per_cm2": {"Nb": 3.63, "P": 3.63}, "method": "Learned potentials made this structure. NEP89 quenched the two films, and PET-MAD relaxed them, and then, with every mass set to 25 u, melted the middle of the stack at 5000 K, held it at 3200 K for 4.5 ps, cooled it to 1400 K in 9 ps and then to 100 K, and relaxed it. r²SCAN at 500 eV (PAW, Γ point, dipole correction) then relaxed it for up to 12 steps, towards 0.12 eV/Å. Atoms tagged 0 stayed where the potentials put them, and those tagged 2 moved as one body. The undoped stacks' and crystalline oxides' values were calculated beforehand in the DFT code, with the same PAW files. A threshold shift is the vacuum step of a blank, which is the same stack with a layer of HfO₂, less this stack's. In trials with P alone, no chain of bonds joined the silica to the hafnia in 3 of 16 cells. The shift of such a cell is that of two separate faces with the oxide between them, and not of a bonded gate stack.", "check_against_measurements": "This method missed its check: for six elements, differences between mean shifts were 0.32 V off, where 0.25 was allowed and predicting no change gives 0.44. That supports a large change's direction, and not its size. The other quantities are unchecked. No measured shift was compared for Nb. No measured shift was compared for P.", "limits": "There is no silicon channel, gate metal or fixed charge, and the layer was put at the interface by hand. The potentials have no explicit long-range electrostatics. PET-MAD's energies favour large dipoles more than r²SCAN's do, so it probably exaggerates differences between layers. The slab's free faces can set its gap. The melt's height is fixed by an assumed volume for each oxide, which the added thickness mostly repeats.", "note": "This is one small glass. Its step scatters from glass to glass by 0.6 to 1.2 V, depending on the layer, so only the mean of many is a prediction. A state's shares are as the DFT code divides it among the atoms, and another division would give other shares.", "zero_of_the_shifts": "The blank only adds HfO₂ to HfO₂, which should shift nothing, yet its vacuum step lies 0.26 ± 0.05 V from that of the stack with no layer, for an unknown cause. So the zero of these shifts is unsure by about that much, and those from the blank were mostly more negative than the measured ones.", "threshold_shift_of_all_cells_V": {"mean": -0.368, "standard_error": 0.099, "cells": 125, "mean_from_the_stack_with_no_layer": -0.098}, "r2SCAN": {"vacuum_step_hafnia_less_silica_eV": -1.149, "slab_gap_eV": 3.187, "highest_filled_state_shares": {"Si": 0.0, "O": 0.96, "Hf": 0.02, "Nb": 0.01, "P": 0.01}, "lowest_empty_state_shares": {"Si": 0.01, "O": 0.34, "Hf": 0.02, "Nb": 0.62, "P": 0.01}, "threshold_shift_V": -0.379, "largest_force_left_eV_per_angstrom": 0.114, "dopants": {"Nb": {"effective_coordination_number": 4.67, "oxygen_bond_angstrom": 1.919, "share_of_its_oxygens_on_Si": 0.17, "share_of_its_oxygens_on_Hf": 0.33}, "P": {"effective_coordination_number": 3.94, "oxygen_bond_angstrom": 1.538, "share_of_its_oxygens_on_Si": 0.06, "share_of_its_oxygens_on_Hf": 0.56}}, "Si_O_Si_bridges": 46, "oxygens_on_one_Si": 4, "O_O_bonds": 0}, "structure_from_the_learned_potentials": {"cell_angstrom": [10.5, 10.5, 30.0], "elements": "Si O O O O O O O O O Si O Si O O Si Si Si O O O O Si O O O O O Si O O Si O O O Si Si O O O O O O O O Si O Si O O Si Si Si O Si Si Si Si O O Si O O Si O O O Si O O Si O O O Hf Hf Hf O O Hf Hf O O O O Hf O O O Hf O O Hf O O O Hf O O Hf Hf Hf O Hf O O O O Hf O Hf O O O Hf Hf O O O O Hf O Hf O Hf O O O O Hf O O O O O O O Hf O O O O Hf Hf Nb O O O O O P O O Nb O O O P P O O O O P O O O Nb O Nb O O", "tags": "1011111110001011000010010010010011111100010010001011111110001100110001112112111111112222111212121212212112212222211121222121221212221121112112221111111111111111111111111111", "positions_angstrom": [[6.945, 4.243, 11.418], [1.604, 3.578, 8.581], [9.166, 1.588, 9.456], [2.908, 3.271, 10.835], [8.058, 5.368, 11.673], [8.122, 9.75, 9.857], [7.142, 0.234, 12.19], [6.086, 4.578, 10.057], [5.587, 9.414, 10.539], [5.848, 6.997, 8.943], [1.526, 3.075, 7.048], [8.261, 9.441, 5.316], [8.107, 1.55, 12.393], [1.726, 1.472, 6.982], [9.996, 6.998, 11.807], [0.906, 6.773, 11.061], [8.939, 3.014, 5.962], [4.393, 4.19, 6.99], [9.164, 0.213, 7.439], [5.529, 4.785, 5.931], [3.937, 0.955, 10.428], [5.599, 0.946, 6.145], [9.341, 0.075, 5.822], [9.565, 0.954, 11.95], [7.541, 5.536, 7.501], [2.897, 3.779, 6.384], [0.686, 3.014, 14.46], [0.413, 10.182, 5.56], [8.28, 0.438, 8.76], [2.087, 6.935, 12.175], [4.138, 5.215, 8.222], [7.196, 8.347, 5.948], [0.452, 2.745, 10.791], [7.542, 8.075, 11.752], [0.791, 0.092, 10.09], [10.302, 1.297, 10.565], [1.502, 9.281, 9.421], [4.517, 2.291, 12.614], [1.435, 9.415, 7.8], [3.192, 10.084, 5.912], [8.231, 4.339, 5.259], [8.299, 2.225, 13.822], [5.116, 2.912, 7.685], [6.744, 0.899, 8.475], [8.467, 6.835, 9.621], [7.1, 5.345, 5.941], [7.702, 2.66, 6.986], [7.386, 6.855, 8.444], [3.016, 9.124, 9.975], [7.171, 6.848, 5.261], [1.514, 3.757, 10.161], [5.018, 5.708, 9.537], [3.324, 1.883, 11.589], [7.511, 2.736, 11.407], [4.328, 10.035, 9.752], [8.494, 6.853, 11.245], [7.099, 9.514, 11.116], [1.708, 10.411, 6.544], [7.702, 8.119, 7.478], [9.097, 1.572, 5.171], [4.721, 3.727, 13.288], [5.982, 4.481, 12.695], [4.488, 10.1, 8.141], [6.295, 1.896, 7.283], [0.873, 7.862, 9.862], [2.182, 1.241, 12.584], [5.653, 8.899, 5.966], [4.717, 10.113, 6.532], [10.487, 3.394, 6.473], [1.115, 5.28, 10.476], [3.518, 6.213, 12.366], [4.203, 6.171, 10.886], [4.702, 5.934, 24.829], [6.419, 5.978, 21.253], [0.295, 9.291, 19.32], [6.141, 9.437, 23.302], [0.111, 2.453, 19.11], [4.851, 2.86, 17.242], [2.946, 2.355, 15.657], [5.164, 2.613, 19.372], [7.325, 7.39, 17.038], [9.15, 0.419, 18.8], [6.481, 2.384, 21.12], [1.231, 9.454, 21.171], [2.26, 5.936, 24.778], [0.89, 2.436, 23.297], [9.953, 9.436, 24.829], [5.026, 0.687, 23.011], [10.15, 2.514, 17.141], [7.855, 0.602, 20.633], [2.504, 7.816, 15.988], [10.275, 7.686, 23.014], [2.59, 0.846, 20.713], [5.027, 7.685, 23.016], [3.592, 5.974, 20.989], [10.276, 4.187, 23.013], [4.928, 9.706, 18.984], [2.26, 2.436, 24.77], [9.046, 9.375, 20.684], [8.806, 4.184, 24.406], [6.144, 2.436, 23.307], [2.566, 4.149, 20.627], [9.953, 5.935, 24.829], [2.837, 7.878, 20.731], [3.436, 4.719, 13.062], [5.026, 4.184, 23.015], [2.302, 0.683, 22.815], [6.588, 0.783, 18.989], [0.891, 5.936, 23.303], [2.26, 9.439, 24.776], [3.554, 4.183, 24.403], [7.511, 2.438, 24.785], [7.554, 4.181, 22.822], [1.174, 0.696, 19.263], [7.86, 4.027, 20.75], [5.235, 5.92, 19.672], [7.554, 0.691, 22.822], [8.045, 1.083, 16.102], [7.553, 7.685, 22.821], [4.701, 9.435, 24.826], [3.554, 0.684, 24.401], [1.179, 2.468, 21.193], [6.14, 5.934, 23.305], [4.1, 4.336, 19.21], [3.555, 7.684, 24.404], [7.511, 9.439, 24.776], [6.291, 9.271, 17.44], [2.304, 4.187, 22.816], [3.983, 0.976, 19.105], [8.805, 7.685, 24.405], [9.954, 2.434, 24.826], [10.275, 0.685, 23.011], [1.697, 7.901, 19.2], [4.197, 6.979, 13.687], [4.702, 2.433, 24.829], [6.507, 9.38, 20.958], [6.61, 4.226, 19.261], [7.834, 7.756, 20.746], [7.511, 5.937, 24.778], [3.528, 9.514, 17.473], [0.917, 5.812, 20.982], [2.303, 7.685, 22.82], [0.891, 9.436, 23.301], [8.806, 0.685, 24.405], [1.556, 1.398, 14.442], [7.776, 3.664, 16.226], [2.398, 10.23, 15.347], [8.727, 8.805, 17.03], [9.568, 4.693, 15.121], [8.916, 5.911, 21.345], [4.04, 3.313, 16.076], [1.59, 3.694, 18.98], [9.669, 4.577, 19.552], [3.833, 6.58, 15.524], [8.68, 5.833, 17.284], [10.441, 0.757, 14.9], [9.752, 7.211, 19.554], [10.048, 5.885, 20.265], [8.344, 5.075, 15.977], [8.973, 2.342, 20.498], [3.791, 9.658, 20.8], [5.022, 3.515, 14.87], [3.783, 2.553, 20.963], [2.313, 9.33, 16.587], [4.449, 7.73, 19.331], [6.981, 7.108, 19.008], [3.451, 4.796, 16.196], [9.415, 2.619, 15.402], [7.373, 6.112, 15.346], [7.881, 10.46, 17.45], [5.23, 7.005, 16.505], [0.967, 9.416, 17.254]]}, "structure_after_r2SCAN": {"cell_angstrom": [10.5, 10.5, 30.0], "elements": "Si O O O O O O O O O Si O Si O O Si Si Si O O O O Si O O O O O Si O O Si O O O Si Si O O O O O O O O Si O Si O O Si Si Si O Si Si Si Si O O Si O O Si O O O Si O O Si O O O Hf Hf Hf O O Hf Hf O O O O Hf O O O Hf O O Hf O O O Hf O O Hf Hf Hf O Hf O O O O Hf O Hf O O O Hf Hf O O O O Hf O Hf O Hf O O O O Hf O O O O O O O Hf O O O O Hf Hf Nb O O O O O P O O Nb O O O P P O O O O P O O O Nb O Nb O O", "tags": "1011111110001011000010010010010011111100010010001011111110001100110001112112111111112222111212121212212112212222211121222121221212221121112112221111111111111111111111111111", "positions_angstrom": [[6.922, 4.22, 11.355], [1.604, 3.578, 8.581], [9.167, 1.599, 9.429], [2.883, 3.293, 10.799], [8.04, 5.335, 11.638], [8.119, 9.75, 9.855], [7.131, 0.223, 12.174], [6.066, 4.58, 10.009], [5.57, 9.412, 10.528], [5.848, 6.997, 8.943], [1.526, 3.075, 7.048], [8.261, 9.441, 5.316], [8.066, 1.566, 12.304], [1.726, 1.472, 6.982], [9.962, 6.993, 11.81], [0.861, 6.8, 11.04], [8.939, 3.014, 5.962], [4.393, 4.19, 6.99], [9.164, 0.213, 7.439], [5.529, 4.785, 5.931], [3.923, 0.968, 10.408], [5.599, 0.946, 6.145], [9.341, 0.075, 5.822], [9.539, 0.97, 11.909], [7.541, 5.536, 7.501], [2.897, 3.779, 6.384], [0.619, 3.164, 14.307], [0.413, 10.182, 5.56], [8.28, 0.438, 8.76], [2.057, 6.99, 12.123], [4.138, 5.215, 8.222], [7.196, 8.347, 5.948], [0.405, 2.795, 10.773], [7.503, 8.055, 11.732], [0.799, 0.136, 10.063], [10.3, 1.328, 10.542], [1.488, 9.301, 9.419], [4.431, 2.298, 12.612], [1.435, 9.415, 7.8], [3.192, 10.084, 5.912], [8.231, 4.339, 5.259], [8.234, 2.352, 13.67], [5.116, 2.912, 7.685], [6.744, 0.899, 8.475], [8.464, 6.829, 9.618], [7.1, 5.345, 5.941], [7.702, 2.66, 6.986], [7.386, 6.855, 8.444], [2.999, 9.129, 9.974], [7.171, 6.848, 5.261], [1.485, 3.792, 10.151], [5.007, 5.72, 9.519], [3.27, 1.895, 11.55], [7.455, 2.702, 11.273], [4.312, 10.04, 9.749], [8.466, 6.832, 11.243], [7.081, 9.501, 11.1], [1.708, 10.411, 6.544], [7.702, 8.119, 7.478], [9.097, 1.572, 5.171], [4.657, 3.764, 13.21], [5.951, 4.451, 12.62], [4.488, 10.1, 8.141], [6.295, 1.896, 7.283], [0.817, 7.907, 9.862], [2.073, 1.276, 12.475], [5.653, 8.899, 5.966], [4.717, 10.113, 6.532], [10.487, 3.394, 6.473], [1.088, 5.319, 10.433], [3.485, 6.271, 12.309], [4.19, 6.213, 10.847], [4.58, 6.126, 24.618], [6.296, 6.178, 21.031], [0.176, 9.468, 19.13], [6.019, 9.629, 23.092], [0.001, 2.646, 18.939], [4.721, 2.966, 17.12], [2.842, 2.412, 15.531], [5.031, 2.785, 19.218], [7.197, 7.603, 16.806], [8.999, 0.568, 18.59], [6.369, 2.577, 20.924], [1.122, 9.654, 20.967], [2.138, 6.128, 24.567], [0.768, 2.628, 23.086], [9.831, 9.627, 24.618], [4.904, 0.878, 22.8], [9.999, 2.734, 16.98], [7.736, 0.778, 20.422], [2.379, 7.899, 15.882], [10.153, 7.878, 22.804], [2.461, 1.024, 20.504], [4.905, 7.876, 22.805], [3.483, 6.163, 20.782], [10.154, 4.378, 22.802], [4.8, 9.896, 18.787], [2.138, 2.628, 24.56], [8.932, 9.558, 20.505], [8.684, 4.376, 24.195], [6.022, 2.627, 23.097], [2.443, 4.349, 20.419], [9.831, 6.127, 24.618], [2.736, 8.07, 20.538], [3.388, 4.77, 12.976], [4.904, 4.376, 22.804], [2.18, 0.875, 22.605], [6.454, 0.963, 18.798], [0.769, 6.128, 23.092], [2.138, 9.631, 24.565], [3.432, 4.375, 24.192], [7.389, 2.63, 24.574], [7.432, 4.373, 22.611], [1.038, 0.878, 19.053], [7.737, 4.22, 20.537], [5.114, 6.11, 19.448], [7.432, 0.883, 22.611], [7.856, 1.37, 15.954], [7.431, 7.877, 22.61], [4.579, 9.626, 24.616], [3.432, 0.876, 24.19], [1.05, 2.661, 20.977], [6.018, 6.126, 23.094], [3.979, 4.514, 19.022], [3.433, 7.876, 24.194], [7.389, 9.631, 24.565], [6.144, 9.454, 17.236], [2.182, 4.379, 22.606], [3.84, 1.158, 18.919], [8.683, 7.877, 24.194], [9.832, 2.626, 24.615], [10.153, 0.877, 22.8], [1.574, 8.076, 19.027], [4.152, 7.04, 13.621], [4.58, 2.625, 24.619], [6.39, 9.562, 20.75], [6.49, 4.403, 19.058], [7.707, 7.94, 20.534], [7.389, 6.128, 24.567], [3.371, 9.677, 17.302], [0.784, 5.985, 20.767], [2.181, 7.877, 22.61], [0.769, 9.628, 23.09], [8.684, 0.877, 24.195], [1.413, 1.51, 14.324], [7.671, 3.94, 15.953], [2.256, 10.282, 15.141], [8.558, 9.032, 16.705], [9.516, 4.921, 14.909], [8.799, 6.103, 21.145], [3.898, 3.405, 15.963], [1.467, 3.891, 18.775], [9.535, 4.773, 19.34], [3.683, 6.639, 15.429], [8.582, 6.072, 17.042], [10.306, 0.931, 14.863], [9.629, 7.4, 19.347], [9.916, 6.074, 20.055], [8.276, 5.341, 15.716], [8.845, 2.523, 20.286], [3.681, 9.855, 20.613], [4.918, 3.629, 14.801], [3.65, 2.738, 20.785], [2.173, 9.437, 16.411], [4.337, 7.929, 19.15], [6.884, 7.298, 18.786], [3.259, 4.859, 16.083], [9.3, 2.847, 15.246], [7.327, 6.378, 15.063], [7.732, 10.666, 17.229], [5.089, 7.032, 16.416], [0.821, 9.541, 17.068]]}, "run_times": ["melt and quench of 2 cells with the learned potential PET-MAD, 64 runs (172 atoms): 2,159 to 6,848 s each on 4 vCPUs (AMD EPYC, Intel Xeon).", "r²SCAN relaxation, 127 runs (172 atoms): 137 to 785 s each on 16 vCPUs (AMD EPYC, Intel Xeon).", "HSE06 single point, 4 runs (172 atoms): 536 to 922 s each on 16 vCPUs (AMD EPYC, Intel Xeon)."]}